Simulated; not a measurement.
{"formula": "LaTa2O5N", "space_group": "Pc", "property": "electric field gradients and quadrupole couplings", "method": {"name": "r²SCAN", "program": "dft", "known_error": "In our tests on 74 crystals, 83 quadrupole couplings of various elements lay typically 10% from the measured ones, and within 25% four times in five, though small ones can be far off."}, "notes": ["The gradients are for atoms at rest. Vzz is the tensor's principal value of largest size. A coupling is the size of eQVzz/h, for the isotope's tabulated quadrupole moment Q (Stone, IAEA, INDC(NDS)-0833, 2021). A site's number counts its element's sites in the structure's order.", "Spin–orbit coupling is left out, which can move the gradients at and beside Ta. In our tests it moved some heavy elements' by next to nothing, and Bi's in Bi₂Se₃ by over half.", "The remaining notes are on the crystal's structure and ground state.", "The gap in r²SCAN is typically 20 to 30% too narrow, by our tests."], "caution": "Some of these results are doubtful; see the notes after them.", "structure": {"cell": {"a": 7.67, "b": 5.508, "c": 11.176, "beta": 90.03}, "sites": [["La", "2a", 0, 0.2054, 0], ["La", "2a", 0.488, 0.2918, 0.9261], ["Ta", "2a", 0.2442, 0.2084, 0.3212], ["Ta", "2a", 0.252, 0.2873, 0.6177], ["Ta", "2a", 0.7391, 0.2202, 0.3231], ["Ta", "2a", 0.7424, 0.2888, 0.6105], ["O", "2a", 0.1852, 0.3794, 0.1754], ["O", "2a", 0.2077, 0.4802, 0.4428], ["O", "2a", 0.2784, 0.0275, 0.4957], ["O", "2a", 0.4975, 0.3989, 0.5911], ["O", "2a", 0.6954, 0.1201, 0.7557], ["O", "2a", 0.71, 0.0271, 0.4926], ["O", "2a", 0.781, 0.4801, 0.4435], ["O", "2a", 0.8031, 0.3833, 0.176], ["O", "2a", 0.9926, 0.1049, 0.3475], ["O", "2a", 0.9917, 0.2085, 0.6102], ["N", "2a", 0.2946, 0.1234, 0.7608], ["N", "2a", 0.4962, 0.2974, 0.3213]], "relaxed_in": "r²SCAN", "starting_structure": "a calculated one from the Alexandria database"}, "values": {"sites": {"La1": {"Vzz_1e21_V_per_m2": 17.0, "asymmetry": 0.28, "isotope": "139La", "quadrupole_coupling_size_MHz": 84.8, "highest_NQR_line_MHz": 18.0}, "La2": {"Vzz_1e21_V_per_m2": 14.0, "asymmetry": 0.23, "isotope": "139La", "quadrupole_coupling_size_MHz": 69.9, "highest_NQR_line_MHz": 14.9}, "Ta1": {"Vzz_1e21_V_per_m2": 23.7, "asymmetry": 0.62, "isotope": "181Ta", "quadrupole_coupling_size_MHz": 1816, "highest_NQR_line_MHz": 373}, "Ta2": {"Vzz_1e21_V_per_m2": -8.3, "asymmetry": 0.62, "isotope": "181Ta", "quadrupole_coupling_size_MHz": 636, "highest_NQR_line_MHz": 131}, "Ta3": {"Vzz_1e21_V_per_m2": -37.4, "asymmetry": 0.25, "isotope": "181Ta", "quadrupole_coupling_size_MHz": 2864, "highest_NQR_line_MHz": 610}, "Ta4": {"Vzz_1e21_V_per_m2": -14.0, "asymmetry": 0.72, "isotope": "181Ta", "quadrupole_coupling_size_MHz": 1070, "highest_NQR_line_MHz": 217}, "O1": {"Vzz_1e21_V_per_m2": 2.13, "asymmetry": 0.92, "isotope": "17O", "quadrupole_coupling_size_MHz": 1.32, "highest_NQR_line_MHz": 0.354}, "O2": {"Vzz_1e21_V_per_m2": -1.21, "asymmetry": 0.78, "isotope": "17O", "quadrupole_coupling_size_MHz": 0.748, "highest_NQR_line_MHz": 0.205}, "O3": {"Vzz_1e21_V_per_m2": 1.29, "asymmetry": 0.69, "isotope": "17O", "quadrupole_coupling_size_MHz": 0.801, "highest_NQR_line_MHz": 0.223}, "O4": {"Vzz_1e21_V_per_m2": 2.5, "asymmetry": 0.39, "isotope": "17O", "quadrupole_coupling_size_MHz": 1.55, "highest_NQR_line_MHz": 0.452}, "O5": {"Vzz_1e21_V_per_m2": -3.08, "asymmetry": 0.45, "isotope": "17O", "quadrupole_coupling_size_MHz": 1.91, "highest_NQR_line_MHz": 0.552}, "O6": {"Vzz_1e21_V_per_m2": -2.12, "asymmetry": 0.29, "isotope": "17O", "quadrupole_coupling_size_MHz": 1.32, "highest_NQR_line_MHz": 0.388}, "O7": {"Vzz_1e21_V_per_m2": -2.29, "asymmetry": 0.4, "isotope": "17O", "quadrupole_coupling_size_MHz": 1.42, "highest_NQR_line_MHz": 0.412}, "O8": {"Vzz_1e21_V_per_m2": -3.3, "asymmetry": 0.4, "isotope": "17O", "quadrupole_coupling_size_MHz": 2.04, "highest_NQR_line_MHz": 0.595}, "O9": {"Vzz_1e21_V_per_m2": 1.99, "asymmetry": 0.91, "isotope": "17O", "quadrupole_coupling_size_MHz": 1.23, "highest_NQR_line_MHz": 0.331}, "O10": {"Vzz_1e21_V_per_m2": -2.56, "asymmetry": 0.54, "isotope": "17O", "quadrupole_coupling_size_MHz": 1.59, "highest_NQR_line_MHz": 0.453}, "N1": {"Vzz_1e21_V_per_m2": -2.09, "asymmetry": 0.29, "Vzz_axis": "at 16° to its shortest bond (to Ta)", "isotope": "14N", "quadrupole_coupling_size_MHz": 1.03, "highest_NQR_line_MHz": 0.851}, "N2": {"Vzz_1e21_V_per_m2": -3.33, "asymmetry": 0.51, "Vzz_axis": "along a (towards a neighbouring Ta)", "isotope": "14N", "quadrupole_coupling_size_MHz": 1.65, "highest_NQR_line_MHz": 1.45}}}, "ground_state": {"method": "r²SCAN", "program": "dft", "energy_above_hull_meV_per_atom": 31, "magnetic_order": "none"}, "notes_on_the_results": {"notes": ["By Löwdin's projections, N1's p orbital along the axis of Vzz holds 1.41 electrons, and the two across it 1.38 each on average; N2's p orbital along the axis of Vzz holds 1.46 electrons, and the two across it 1.36 each on average. These counts move charge from anions to cations, so they compare only between sites with like neighbours, and to about 0.03 electron. In our tests an imbalance of under 0.2 electron followed the gradient poorly.", "Where the asymmetry is near 1, Vzz's sign and axis say little.", "The remaining notes are on the crystal's structure and ground state.", "Another structure of this formula, one from the Materials Project in space group P2_1, lies 5 meV per atom below the crystal."]}, "run_times": {"this_property": ["r²SCAN single point with electric field gradients (36 atoms, 105 k-points): 35 s on 16 vCPUs (AMD EPYC).", "r²SCAN single point (36 atoms, 105 k-points): 56 s on 16 vCPUs (Intel Xeon).", "Together these used 24 vCPU-minutes."]}}